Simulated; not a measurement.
{"formula": "Mg2GaSbN4", "space_group": "Pmn2_1", "property": "point defect", "of": {"defect": "N vacancy", "site": ["N", "2a", 0, 0.3436, 0.1298]}, "method": {"name": "DD-RSH-CAM supercell at one k-point, with the atoms held where r²SCAN left them after a search in PBEsol, and corrected for its size", "program": "VASP 6.6.1, with our DFT code for the band gap and the permittivities, and pydefect 0.10.1 for the correction", "known_error": "Seven anion vacancies' levels were 0.2 eV from measured ones on average."}, "notes": ["VASP then ran DD-RSH-CAM on three of the defect's structures and on the perfect cell, with the atoms held. Those are the states that were stable in r²SCAN or might become so, and the hybrid hasn't tested any other charge. The valence-band top is the perfect cell's highest level, moved by r²SCAN's step from its k-point to the true top, and the gap of 3.2 eV is DD-RSH-CAM's by our DFT code. These values leave out spin–orbit coupling, which hardly changes the ground state's gap. DD-RSH-CAM's share of exact exchange falls from 100% at short range to 19% at long range, which is the inverse of the crystal's electronic permittivity, and is half way between at 0.4 Å.", "The remaining notes are on the crystal's structure and ground state.", "The gap in r²SCAN is typically 20 to 30% too narrow, by our tests."], "caution": "Some of these results are doubtful; see the notes after them.", "values": {"host_band_gap_eV": 3.22, "stable_charges": [2, 1, 0], "further_charges_may_be_stable": true, "transition_levels": [{"charges": "+2/+1", "above_valence_band_eV": 0.58, "below_conduction_band_eV": 2.65}, {"charges": "+1/0", "above_valence_band_eV": 3.19, "below_conduction_band_eV": 0.03, "kind": "shallow donor"}]}, "structure": {"cell": {"a": 6.55, "b": 5.872, "c": 5.34}, "sites": [["Mg", "4b", 0.2497, 0.1658, 0], ["Ga", "2a", 0, 0.3377, 0.4949], ["Sb", "2a", 0, 0.6579, 0.9945], ["N", "2a", 0, 0.3436, 0.1298], ["N", "2a", 0, 0.6499, 0.6212], ["N", "4b", 0.2482, 0.1757, 0.6063]], "relaxed_in": "r²SCAN", "starting_structure": "a calculated one from the Alexandria database"}, "ground_state": {"method": "r²SCAN", "program": "our DFT code", "energy_above_hull_meV_per_atom": 0, "magnetic_order": "none"}, "notes_on_the_results": {"notes": ["Charges from +3 to +1 were calculated, in a supercell of 64 atoms whose images lie 10.3 Å apart. There, at one mean-value k-point, away from Γ, VASP relaxed eight defect structures with PBEsol, and then, with r²SCAN, the best at each charge that the defect held. A relaxation stops, often at its first step in the second functional, once it is predicted to gain under 4 meV more in the first or 8 meV in the second, and that gain is counted. One that runs out of steps may have up to 50 meV left. The size correction (after Kumagai and Oba) uses a static permittivity of 7.9 to 9.8 by axis. Of three sites it is on the one that is lowest at a charge of +3, by 0.15 and 0.28 eV in PBEsol. Its other charges were started only there, and on another site its levels may differ.", "As the Fermi level rises through the gap, the defect's charge goes from +2 to +1, then 0. (+2/+1) lies 0.58 eV above the valence-band top and 2.65 eV below the conduction-band bottom. (+1/0) is shallow: no supercell had that charge, and a hydrogen-like model with a calculated band mass of 0.2 free-electron masses binds it by roughly 0.034 eV. No negative state was found to be stable in the gap (but no starting structure put a second electron into the first one's distortion).", "Counting from the valence-band top, the study from r²SCAN's energies, in HSE06's gap of 2.6 eV, has (+2/+1) at 0.16 eV; (+1/0) at 2.54 eV. That puts (+2/+1) 2.48 eV and (+1/0) 0.10 eV below HSE06's conduction-band bottom. That study's energy at a charge of 0 isn't plain r²SCAN's, whose self-interaction tends to spread a carrier. The trapped electron's energy is taken from its orbital, as calculated in the same structure without that carrier. Not all of that study's levels are settled.", "At a charge of +2, with one unpaired electron and 83% of the atoms' spin on three N and one Sb, its nearest Ga (at first 1.95 Å away) moves about 0.45 Å outwards, its nearest Sb (at first 1.98 Å away) moves about 0.05 Å outwards, and its 2 nearest Mg (at first 2.06 Å away) move about 0.25 Å outwards. At a charge of +1, its nearest Ga (at first 1.95 Å away) moves about 0.3 Å outwards, its nearest Sb (at first 1.98 Å away) moves about 0.15 Å inwards, and its 2 nearest Mg (at first 2.06 Å away) move about 0.15 Å outwards.", "At a charge of 0, DD-RSH-CAM leaves a force of 1.1 eV/Å, net of any in the perfect cell, on an atom of a localised state that misses being stable by 0.16 eV, so that state might gain up to some tenths of an eV by relaxing.", "No run was made at a charge of 0, so a deeper state there isn't ruled out. No run was made at a negative charge, since the search stops where PBEsol shows no level of the defect's own for more electrons, so such a state isn't ruled out.", "A shallow level's depth isn't the hybrid's own, since the model takes its mass and permittivity from the study in r²SCAN. In the study in r²SCAN, the last hole at a charge of +2 is bound hardly more deeply, if at all, than one that traps itself in the perfect crystal, which gains perhaps 0.15 eV with its self-interaction avoided. So it may belong or pass to the host, and that charge may not be stable."]}, "run_times": {"this_property": ["Our DFT code, r²SCAN DFPT permittivity and Born charges with their ground state (16 atoms, 72 k-points, 336-point k-mesh for the density and further k-points of its own for the field's response): 70 s on 16 vCPUs (AMD EPYC).", "Our DFT code, RPA@r²SCAN dielectric matrix at one q-point with its ground state (16 atoms, 2 k-points, 857 empty bands, 150 eV screening cutoff): 16 s on 16 vCPUs (AMD EPYC).", "Our DFT code, DD-RSH-CAM single point (16 atoms, 54 k-points): 57 s on 16 vCPUs (AMD EPYC).", "Our DFT code, DD-RSH-CAM's screened stand-in single point with band energies (16 atoms, 54 k-points, bands at 2 k-points): 91 s on 16 vCPUs (AMD EPYC).", "Our DFT code, r²SCAN single point (16 atoms, 48 k-points): 5 s on 4 vCPUs (AMD EPYC 9R45).", "Our DFT code, HSE06 single point with band energies (16 atoms, 54 k-points, bands at 2 k-points): 60 s on 16 vCPUs (AMD EPYC).", "Our DFT code, r²SCAN single point with band energies (16 atoms, 108 k-points, bands at 4 k-points): 16 s on 4 vCPUs (AMD EPYC).", "Our DFT code, r²SCAN DFPT Γ-point phonons, permittivity and Born charges with their ground state (16 atoms, 72 k-points, 336-point k-mesh for the density and further k-points of its own for the field's response): 1.8 min on 16 vCPUs (AMD EPYC).", "pydefect, finite-size charge corrections, 15 runs: 1 to 3 s each on 4 vCPUs, summing to 32 s.", "Its runs, timed or not, include those on the perfect crystal, and the semilocal search for the defect's structures."]}}